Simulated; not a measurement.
{"formula": "SrFeZnP", "space_group": "P4/nmm", "property": "Bader charges", "method": {"name": "r²SCAN+rVV10, with Bader's analysis of the density", "program": "our DFT code", "known_error": "In our tests on over 100 crystals, our DFT code's and VASP's mean charges of an element differed by 0.01 e in the median, and by about 0.3 e at most, in perchlorates, where our DFT code's match a calculation with all the electrons."}, "notes": ["A Bader charge is not an oxidation state: in a salt it's usually smaller, and in an alloy it also counts how the atoms share the space.", "Our own script averages the atoms' charges, and gives any maximum of the density on a bond between two like atoms of a non-metal or metalloid to those atoms.", "Electrons between the atoms, as in an electride, count as an atom's unless the density has a maximum there.", "The remaining notes are on the crystal's structure and ground state.", "r²SCAN puts the magnetic metals Cr, Fe and Co too low in energy beside many of their compounds, so one that has been made can seem unstable, most of all where that element is among its competing phases.", "In square sheets of Fe in tetrahedra, r²SCAN gives moments that are too large, and often a gap. Real crystals with such sheets are mostly metals, with smaller moments or, as in FeSe and LiFeAs, no magnetic order.", "r²SCAN+rVV10 can give a metal moments that are too large, or that the real one lacks, and can choose the wrong order."], "caution": "The crystal's structure or ground state is in some doubt; see the notes after the results.", "structure": {"origin_choice": 2, "cell": {"a": 3.774, "c": 11.477}, "sites": [["Sr", "2c", 0.25, 0.25, 0.2487], ["Fe", "2a", 0.75, 0.25, 0], ["Zn", "2b", 0.75, 0.25, 0.5], ["P", "2c", 0.25, 0.25, 0.8867]], "relaxed_in": "r²SCAN+rVV10", "starting_structure": "a calculated one from the Alexandria database"}, "values": {"mean_charges_e": {"Sr": 1.34, "Fe": 0.44, "Zn": -0.45, "P": -1.32}, "mean_basin_volumes_Å3": {"Sr": 20.0, "Fe": 11.6, "Zn": 26.2, "P": 23.8}}, "ground_state": {"method": "r²SCAN+rVV10", "program": "our DFT code", "energy_above_hull_meV_per_atom": 186, "magnetic_order": "antiferromagnetic"}, "notes_on_the_results": {"notes": ["The remaining notes are on the crystal's structure and ground state.", "In its magnetic order, a distortion strains the crystal by up to 1.2%, which is averaged out in the structure that is given."]}, "run_times": {"this_property": ["Our DFT code, r²SCAN+rVV10 single point with Bader charges (16 atoms, 294 k-points, spin-polarised): 58 s on 16 vCPUs (AMD EPYC)."]}}